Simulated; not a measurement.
{"title": "First ligand exchange, on β-Si₃N₄(0001) with 6.0 NH₂ and 6.0 NH per nm²: HfI₄ binds at N–H and loses I as HI", "sort": "first ligand exchange", "process": "Steps of this sort occur in a precursor's half-cycle of atomic layer deposition. These molecules and this surface are one of many combinations that were calculated for comparison, and need not be a working process.", "equation": "N–H* + HfI₄ → N–HfI₃* + HI", "notation": "A star marks what is bound to the surface.", "surface": "β-Si₃N₄(0001) with 6.0 NH₂ and 6.0 NH per nm²", "molecules": ["HfI₄, hafnium tetraiodide", "HI, hydrogen iodide"], "series": [{"series": "on several surfaces: HfI₄ binds at X–H and loses I as HI", "what_changes": "the surface", "here": "β-Si₃N₄(0001) with 6.0 NH₂ and 6.0 NH per nm²"}, {"series": "on β-Si₃N₄(0001) with 6.0 NH₂ and 6.0 NH per nm²: MI₄ binds at N–H and loses I as HI", "what_changes": "the central atom M", "here": "Hf"}, {"series": "on β-Si₃N₄(0001) with 6.0 NH₂ and 6.0 NH per nm²: HfL₄ binds at N–H and loses L as HL", "what_changes": "the ligand L", "here": "I"}], "method": {"slab": "The slab was cut from the bulk crystal, with five atomic planes. Its lowest layers are held at the bulk's places, and their cut bonds are capped with H. Its top was annealed with the learned potential PET-MAD-S 1.6, and r²SCAN+rVV10 then chose among several forms. The cell has r²SCAN+rVV10's own lattice constants. The crystal's own narrow channels run straight through the slab, to its held back. For this record DFT relaxed all but the 60 held atoms of the slab's 159 (Si₄₅N₆₉H₄₅), in a periodic cell of 13.16 by 13.16 Å at 120° (1.50 nm²) that is 27.5 Å high.", "dft": "Plane-wave PAW DFT in our DFT code, with a cutoff of 510 eV (around which the plane waves fade out), the Γ point alone, Gaussian smearing of 0.01 eV and a dipole correction. Each gas is one molecule in a box, at the same cutoff. Structures were converged on r²SCAN+rVV10's own forces, to 0.03 eV/Å unless a doubt says otherwise, by our optimiser, in which a learned potential only chooses the next point. Each energy is then a single point with a search for lower electronic states, magnetic ones included. The values in HSE06-D3(BJ), rev-vdW-DF2, RPBE and ωB97M-V are such single points on r²SCAN+rVV10's structures, and not those methods' own minima or saddles. RPBE has no dispersion term, so can put a state that dispersion binds, as it does a large adsorbed molecule, far too high. The values on a finer k-mesh are single points on the same structures. VASP 6.6.1 repeated r²SCAN+rVV10's single points, with its own PAW datasets and a cutoff of 600 eV.", "search": "Paths were searched with the potential PET-MAD (PET-MAD-S 1.6, learned from r²SCAN without spin), with D3(BJ) added. From 26 choices of reacting atoms it relaxed 194 poses with the bonds half made, tried to climb from 32 of them to saddles, and drove the bonds from 20 other starts, and found 21 paths, repeats included. The choices were of these sorts: at an NH₂ bonded to one Si, with that group's own hydrogen; at an NH₂ bonded to one Si, with the proton brought to an NH bonded to two Si; at an NH₂ bonded to one Si, with the proton brought to an NH₂ bonded to one Si; at an NH bonded to two Si, with that group's own hydrogen; at an NH bonded to two Si, with the proton brought to an NH₂ bonded to one Si; at an NH bonded to two Si, with the proton brought to an NH bonded to two Si; at an NH bonded to two Si, with that group's own hydrogen, from a start that also touches an NH₂ bonded to one Si; at an NH₂ bonded to one Si, with that group's own hydrogen, from a start that also touches an NH bonded to two Si; and 1 more. A second learned potential made 154 further searches for saddles and relaxed 200 poses of the adsorbed gas. The path that is given began as the second potential's proposal. 5 of the lowest paths were then tried in DFT. The record gives one that runs downhill from the gas if there is one, and otherwise the lowest, preferring those without side reactions. Each saddle has a negative curvature in DFT, and was followed down on both sides. A lower path, or another reaction altogether, may exist. Any barrier between the gas and the path's start wasn't searched for in DFT.", "zero_point_terms": "They are harmonic, from the vibrations of 13 atoms at and around the reacting bonds, with all the others held. Each is for r²SCAN+rVV10's own states, and needn't suit a method whose value is between others.", "warnings": "The optimiser's points go through the program's interface for dynamics, which can warn of a trajectory's energy whenever the search jumps to an unrelated structure. A real change of electronic state at a given structure shows against its single point, and is then listed as a doubt."}, "known_errors": ["This sort of step missed our check against measurements. Against 4 measured apparent activation energies, of silanes with silica's OH and of water with Al–CH₃, with zero-point terms added, r²SCAN+rVV10 was off by 0.27 eV on average (31% of their mean size), and too low in 2. On the same structures the error was 0.26 eV (30%) in HSE06-D3(BJ), 0.28 eV (33%) in rev-vdW-DF2, 0.48 eV (56%) in RPBE. Of 5 differences over 0.3 eV between those cases, r²SCAN+rVV10 had the right sign in 3, and was off by 0.45 eV (55%) on average. One reference was measured in supercritical CO₂, and one is our slope through two measured rates. No barrier of a metal precursor, or on a nitride, was checked. As a rough test of energies, one molecule's ligand exchanges in r²SCAN+rVV10 released this share of a whole cycle's measured heat, which includes the film's condensation: 72% for Al₂O₃.", "In 97 random steps of this kind, searched with one potential, a second search with twice the tries found a path more than 0.1 eV lower, or one with no barrier, in 16, where barriers averaged 0.9 eV. Three slower ones hadn't ended, and neither search can find a mechanism that wasn't among its routes.", "On our structures, mostly of non-metals, VASP's single points repeated 133 of r²SCAN+rVV10's barriers to 0.008 eV on average (1% of their mean size), and 159 reaction energies to 0.012 eV (1%). A finer k-mesh moved such values by under 0.01 eV on average (under 1%), and by 0.17 eV at most.", "Energies are electronic ones, extrapolated to no smearing, with no zero-point, thermal or entropy terms and no spin–orbit coupling. They hold for this slab and coverage, and the slab's size wasn't varied for this case."], "doubts": ["Some of these results are doubtful; see the notes after them."], "reacting_bonds": {"site_and_mechanism": "at an NH₂ bonded to one Si, with the proton brought to an NH bonded to two Si (as the search began, since a pair that it drew together doesn't meet on the path)", "bonds_to_form": ["Hf160–N134"], "bonds_to_break": ["N134–H137", "Hf160–I161"], "pairs_that_the_search_drew_together": ["H137–I161", "H137–N104"]}, "outcome": "Two saddles were found on the path. The path's largest rise is from intermediate 1 to the products apart.", "values": [{"quantity": "barrier", "definition": "The energy of saddle 1 less that of the adsorbed complex. It's the path's largest rise from a minimum to a later saddle. The path itself starts 0.14 eV above the latter, and no barrier between those two was calculated.", "eV": {"r²SCAN+rVV10": 0.5, "HSE06-D3(BJ)": 0.47, "rev-vdW-DF2": 0.48, "RPBE": 0.71, "ωB97M-V": 0.57, "r²SCAN+rVV10 on a finer k-mesh": 0.5, "r²SCAN+rVV10 in VASP": 0.49}, "agreement": "The slab's 4 methods with dispersion span 0.10 eV, or 20% of r²SCAN+rVV10's value.", "zero_point_term_to_add_eV": {"r²SCAN+rVV10": -0.02}}, {"quantity": "saddle's energy from the gas", "definition": "The energy of saddle 1 less that of the reactants apart. It's negative where the saddle lies below the gas's level.", "eV": {"r²SCAN+rVV10": -0.69, "HSE06-D3(BJ)": -1.21, "rev-vdW-DF2": -0.5, "RPBE": 1.04, "ωB97M-V": -0.78, "r²SCAN+rVV10 on a finer k-mesh": -0.69, "r²SCAN+rVV10 in VASP": -0.69}, "agreement": "The slab's 4 methods with dispersion agree on the sign, and span 0.71 eV, or 103% of r²SCAN+rVV10's value. RPBE, without dispersion, has the opposite sign to r²SCAN+rVV10.", "zero_point_term_to_add_eV": {"r²SCAN+rVV10": 0.0}}, {"quantity": "reverse barrier, out of an earlier well", "definition": "The energy of saddle 1 less that of intermediate 1. It's the largest such rise on the way back from the path's end. Intermediate 1 comes before the step's own change is complete, and from the path's end back to it the largest rise is only 0.00 eV in r²SCAN+rVV10.", "eV": {"r²SCAN+rVV10": 0.67, "HSE06-D3(BJ)": 0.69, "rev-vdW-DF2": 0.6, "RPBE": 0.46, "ωB97M-V": 0.75, "r²SCAN+rVV10 on a finer k-mesh": 0.67}, "zero_point_term_to_add_eV": {"r²SCAN+rVV10": -0.01}}, {"quantity": "largest rise", "definition": "Each method's own largest rise from one state to a later one, between the reactants and the products, among the states that it calculated. In r²SCAN+rVV10 it's from intermediate 1 to the products apart.", "eV": {"r²SCAN+rVV10": 1.03, "HSE06-D3(BJ)": 1.2, "rev-vdW-DF2": 0.97, "RPBE": 1.04, "ωB97M-V": 0.85, "r²SCAN+rVV10 on a finer k-mesh": 1.03, "r²SCAN+rVV10 in VASP": 1.04}, "agreement": "The slab's 4 methods with dispersion span 0.35 eV, or 34% of r²SCAN+rVV10's value.", "zero_point_term_to_add_eV": {"r²SCAN+rVV10": -0.2}}, {"quantity": "adsorption energy", "definition": "The energy of the adsorbed complex less that of the reactants apart. It's negative where the gas binds, before it reacts. Only places near the reacting sites were searched.", "eV": {"r²SCAN+rVV10": -1.19, "HSE06-D3(BJ)": -1.68, "rev-vdW-DF2": -0.98, "RPBE": 0.33, "ωB97M-V": -1.36, "r²SCAN+rVV10 on a finer k-mesh": -1.19, "r²SCAN+rVV10 in VASP": -1.19}, "agreement": "The slab's 4 methods with dispersion agree on the sign, and span 0.70 eV, or 59% of r²SCAN+rVV10's value. RPBE, without dispersion, has the opposite sign to r²SCAN+rVV10.", "zero_point_term_to_add_eV": {"r²SCAN+rVV10": 0.02}}, {"quantity": "reaction energy", "definition": "The energy of the products apart less that of the reactants apart. It's negative where the step releases energy. The surface after was relaxed from this path's end, and may not be in its lowest form.", "eV": {"r²SCAN+rVV10": -0.33, "HSE06-D3(BJ)": -0.7, "rev-vdW-DF2": -0.14, "RPBE": 0.9, "r²SCAN+rVV10 on a finer k-mesh": -0.33, "r²SCAN+rVV10 in VASP": -0.33}, "zero_point_term_to_add_eV": {"r²SCAN+rVV10": -0.19}}, {"quantity": "reaction energy to the lowest product found", "definition": "The same equation's energy, to the lowest product of a separate search over sites and conformers, which a learned potential proposed and DFT relaxed. No path to that product was calculated. This case's series take this value. Its route or site, before it relaxed: at an NH bonded to two Si, with that group's own hydrogen, from a start that also touches an NH₂ bonded to one Si. In it N101 is bonded to Si65, Si89 and Hf160; N153 is bonded to H159, H156, Si93 and Hf160; Hf160 is bonded to N101, N153, N143, N134, Si89, I163, I164 and I162.", "eV": {"r²SCAN+rVV10": -1.02, "HSE06-D3(BJ)": -1.54, "rev-vdW-DF2": -0.83, "RPBE": 0.49, "ωB97M-V": -1.36, "r²SCAN+rVV10 on a finer k-mesh": -1.02, "r²SCAN+rVV10 in VASP": -1.04}, "agreement": "The slab's 4 methods with dispersion agree on the sign, and span 0.71 eV, or 70% of r²SCAN+rVV10's value. RPBE, without dispersion, has the opposite sign to r²SCAN+rVV10."}, {"quantity": "reaction energy before anything leaves", "definition": "The energy of the path's end less that of the reactants apart. At the path's end the acid is a salt, with its proton on N104, 4.3 Å from the halide.", "eV": {"r²SCAN+rVV10": -1.01, "HSE06-D3(BJ)": -1.53, "rev-vdW-DF2": -0.77, "RPBE": 0.95, "ωB97M-V": -1.13, "r²SCAN+rVV10 on a finer k-mesh": -1.01, "r²SCAN+rVV10 in VASP": -1.02}, "agreement": "The slab's 4 methods with dispersion agree on the sign, and span 0.76 eV, or 75% of r²SCAN+rVV10's value. RPBE, without dispersion, has the opposite sign to r²SCAN+rVV10.", "zero_point_term_to_add_eV": {"r²SCAN+rVV10": -0.05}}, {"quantity": "desorption energy of what leaves", "definition": "The energy of the products apart less that of the path's end. It includes the surface's relaxation afterwards, and no barrier to it was searched for. At the path's end the acid is a salt, with its proton on N104, 4.3 Å from the halide.", "eV": {"HSE06-D3(BJ)": 0.83, "rev-vdW-DF2": 0.64, "RPBE": -0.06, "ωB97M-V": 0.45, "r²SCAN+rVV10 on a finer k-mesh": 0.69, "r²SCAN+rVV10 in VASP": 0.69}, "zero_point_term_to_add_eV": {"r²SCAN+rVV10": -0.14}}], "rate_constants": {"about": "log₁₀ of rates in s⁻¹ over one saddle at one site, by harmonic transition-state theory. Each takes its method's energies, and r²SCAN+rVV10's quantum vibrations of the atoms that the zero-point terms cover, with those under 50 cm⁻¹ raised to that. The spread is that of the methods with dispersion. It isn't the whole error, since tunnelling, other paths, anharmonic motion and the other atoms' entropy are left out. None is given where a barrier is too low for the theory, or from a molecule that the method binds by under 3kT. They haven't been checked against measurements, and aren't rates of growth or etching.", "tables": [{"of": "From the gas over saddle 1. It's for a free site and an ideal gas at 1 Torr, and holds while adsorbed molecules mostly desorb again. None is given where they would mostly fill the site. The products lie above this saddle, so the whole step can be far slower.", "rates": [{"celsius": 200, "log10_per_second": {"r²SCAN+rVV10": null, "HSE06-D3(BJ)": null, "rev-vdW-DF2": 3.6, "RPBE": -12.8, "ωB97M-V": null}}, {"celsius": 300, "log10_per_second": {"r²SCAN+rVV10": null, "HSE06-D3(BJ)": null, "rev-vdW-DF2": 2.7, "RPBE": -10.8, "ωB97M-V": null}}, {"celsius": 400, "log10_per_second": {"r²SCAN+rVV10": 3.5, "HSE06-D3(BJ)": null, "rev-vdW-DF2": 2.1, "RPBE": -9.4, "ωB97M-V": 4.2}}]}, {"of": "From the adsorbed complex over saddle 1. The molecule can desorb instead, so this doesn't rank gases by how readily they react. The products lie above this saddle, so the whole step can be far slower.", "rates": [{"celsius": 100, "log10_per_second": {"r²SCAN+rVV10": 6.0, "HSE06-D3(BJ)": 6.3, "rev-vdW-DF2": 6.3, "RPBE": null, "ωB97M-V": 5.0}, "spread_in_decades": 1.3}, {"celsius": 200, "log10_per_second": {"r²SCAN+rVV10": 7.3, "HSE06-D3(BJ)": 7.6, "rev-vdW-DF2": 7.6, "RPBE": null, "ωB97M-V": 6.5}, "spread_in_decades": 1.1}, {"celsius": 300, "log10_per_second": {"r²SCAN+rVV10": 8.2, "HSE06-D3(BJ)": 8.4, "rev-vdW-DF2": 8.4, "RPBE": null, "ωB97M-V": 7.5}, "spread_in_decades": 0.9}, {"celsius": 400, "log10_per_second": {"r²SCAN+rVV10": 8.8, "HSE06-D3(BJ)": 9.0, "rev-vdW-DF2": 9.0, "RPBE": null, "ωB97M-V": 8.2}, "spread_in_decades": 0.8}]}, {"of": "Backwards from intermediate 1 over saddle 1.", "rates": [{"celsius": 100, "log10_per_second": {"r²SCAN+rVV10": 3.3, "HSE06-D3(BJ)": 3.0, "rev-vdW-DF2": 4.2, "RPBE": 6.0, "ωB97M-V": 2.2}, "spread_in_decades": 2.0}, {"celsius": 200, "log10_per_second": {"r²SCAN+rVV10": 5.1, "HSE06-D3(BJ)": 4.9, "rev-vdW-DF2": 5.9, "RPBE": 7.3, "ωB97M-V": 4.3}, "spread_in_decades": 1.6}, {"celsius": 300, "log10_per_second": {"r²SCAN+rVV10": 6.4, "HSE06-D3(BJ)": 6.2, "rev-vdW-DF2": 7.0, "RPBE": null, "ωB97M-V": 5.6}, "spread_in_decades": 1.4}, {"celsius": 400, "log10_per_second": {"r²SCAN+rVV10": 7.2, "HSE06-D3(BJ)": 7.1, "rev-vdW-DF2": 7.7, "RPBE": null, "ωB97M-V": 6.6}, "spread_in_decades": 1.1}]}]}, "states": {"about": "All of these are r²SCAN+rVV10's, unless a key names another method. An atom's number is its place in the cell, and a bonded neighbour is any atom within about 1.3 times the sum of the covalent radii, which at a saddle can be a mere contact. Energies count from the surface before the step, with any arriving gas far away. An imaginary wavenumber is from DFT's curvature along a direction that the optimiser's model gave, so its size is a lower limit. Stiff vibrations are the harmonic ones above 1300 cm⁻¹, of the atoms around the reacting bonds alone. A slab's gap and edges are those of the whole thin slab at its k-points, surface states and underside included, so they aren't the material's own. Where a molecule has no bound empty level, its LUMO is a state of its box. The dipole is the whole cell's, and is positive where its positive end is on top.", "in_order": [{"state": "the surface before the step", "is": "a minimum", "lengths_Å": {"N134–H137": 1.01, "H137–N104": 3.8}, "stiff_vibrations_per_cm": [1537, 3417, 3520, 3625], "bonded_neighbours_Å": {"N104": "H128 1.02, Si68 1.71, Si91 1.71", "N134": "H140 1.01, H137 1.01, Si86 1.73", "H137": "N134 1.01"}, "bader_charges_e": {"N104": -2.03, "N134": -1.57, "H137": 0.36}, "gap_eV": {"r²SCAN+rVV10": 3.73, "HSE06-D3(BJ)": 4.21}, "band_edges_from_the_vacuum_eV": {"r²SCAN+rVV10": {"highest_filled": -4.25, "lowest_empty": -0.52}, "HSE06-D3(BJ)": {"highest_filled": -4.84, "lowest_empty": -0.63}}, "dipole_e_Å": 0.76}, {"state": "the arriving gas", "is": "a molecule of HfI₄", "lengths_Å": {"Hf160–I161": 2.66}, "bonded_neighbours_Å": {"Hf160": "I163 2.66, I162 2.66, I164 2.66, I161 2.66", "I161": "Hf160 2.66"}, "bader_charges_e": {"Hf160": 2.0, "I161": -0.5}, "homo_lumo_gap_eV": {"r²SCAN+rVV10": 3.94, "HSE06-D3(BJ)": 4.58}}, {"state": "the adsorbed complex", "is": "a minimum off the path, the lowest that was found with the gas whole and none of the step's bonds parted, which may lie at another site", "energy_eV": -1.19, "lengths_Å": {"Hf160–I161": 2.81, "Hf160–N134": 2.2, "Hf160–H137": 2.6}, "stiff_vibrations_per_cm": [1568, 2888, 3231, 3310], "bonded_neighbours_Å": {"N134": "H137 1.04, H140 1.05, Si86 1.82, Hf160 2.20", "H137": "N134 1.04", "Hf160": "N134 2.20, I164 2.74, I162 2.75, I163 2.76, I161 2.81", "I161": "Hf160 2.81"}, "bader_charges_e": {"N134": -1.63, "H137": 0.42, "Hf160": 2.16, "I161": -0.59, "sum over the atoms from the gas": -0.09}, "gap_eV": {"r²SCAN+rVV10": 2.41, "HSE06-D3(BJ)": 3.27}, "dipole_e_Å": -0.48}, {"state": "the path's start", "is": "a minimum", "energy_eV": -1.05, "lengths_Å": {"Hf160–N134": 2.44, "N134–H137": 1.02, "Hf160–I161": 2.86, "H137–I161": 2.88, "H137–N104": 2.29}, "other_bonds_since_the_reactants": "N151–Hf160 formed"}, {"state": "saddle 1", "is": "a saddle", "energy_eV": -0.69, "lengths_Å": {"Hf160–N134": 2.24, "N134–H137": 1.06, "Hf160–I161": 3.74, "H137–I161": 3.73, "H137–N104": 1.64}, "angles_deg": {"H137–N134–Hf160": 95, "I161–Hf160–N134": 62}, "imaginary_wavenumber_per_cm": 39, "stiff_vibrations_per_cm": [1303, 1482, 2713, 2839, 3233], "bonded_neighbours_Å": {"N104": "H128 1.03, Si68 1.70, Si91 1.70", "N134": "H140 1.05, H137 1.06, Si86 1.79, Hf160 2.24", "H137": "N134 1.06", "Hf160": "N134 2.24, N151 2.38, I162 2.71, I163 2.74, I164 2.82", "I161": "none"}, "bader_charges_e": {"N104": -2.03, "N134": -1.71, "H137": 0.46, "Hf160": 2.23, "I161": -0.69}, "gap_eV": {"r²SCAN+rVV10": 2.33, "HSE06-D3(BJ)": 3.01}, "dipole_e_Å": -0.98, "other_bonds_since_the_reactants": "N151–Hf160 formed"}, {"state": "intermediate 1", "is": "a minimum", "energy_eV": -1.36, "lengths_Å": {"Hf160–N134": 2.32, "N134–H137": 1.04, "Hf160–I161": 4.74, "H137–I161": 3.82, "H137–N104": 1.8}, "stiff_vibrations_per_cm": [1484, 2870, 3119, 3276], "bonded_neighbours_Å": {"N104": "H128 1.03, Si68 1.70, Si91 1.70", "N134": "H137 1.04, H140 1.05, Si86 1.79, Hf160 2.32", "H137": "N134 1.04", "Hf160": "N134 2.32, N144 2.41, N151 2.41, I162 2.73, I163 2.74, I164 2.81", "I161": "none"}, "bader_charges_e": {"N104": -2.04, "N134": -1.69, "H137": 0.44, "Hf160": 2.31, "I161": -0.73}, "gap_eV": {"r²SCAN+rVV10": 1.9, "HSE06-D3(BJ)": 2.59}, "dipole_e_Å": -1.24, "other_bonds_since_the_reactants": "N144–Hf160 and N151–Hf160 formed"}, {"state": "saddle 2", "is": "a saddle", "energy_eV": -1.01, "lengths_Å": {"Hf160–N134": 2.14, "N134–H137": 1.46, "Hf160–I161": 4.58, "H137–I161": 4.3, "H137–N104": 1.16}, "angles_deg": {"H137–N134–Hf160": 98, "I161–Hf160–N134": 49}, "imaginary_wavenumber_per_cm": 170, "stiff_vibrations_per_cm": [1502, 1623, 2920, 3048], "bonded_neighbours_Å": {"N104": "H128 1.04, H137 1.16, Si68 1.77, Si91 1.78", "N134": "H140 1.05, Si86 1.74, Hf160 2.14", "H137": "N104 1.16", "Hf160": "N134 2.14, N144 2.44, N151 2.48, I163 2.73, I162 2.75, I164 2.89", "I161": "none"}, "bader_charges_e": {"N104": -1.91, "N134": -1.8, "H137": 0.5, "Hf160": 2.32, "I161": -0.73}, "gap_eV": {"r²SCAN+rVV10": 2.03, "HSE06-D3(BJ)": 2.72}, "dipole_e_Å": -1.49, "other_bonds_since_the_reactants": "N144–Hf160 and N151–Hf160 formed"}, {"state": "the path's end", "is": "a minimum", "energy_eV": -1.01, "lengths_Å": {"Hf160–N134": 2.12, "N134–H137": 1.53, "Hf160–I161": 4.58, "H137–I161": 4.34, "H137–N104": 1.12}, "stiff_vibrations_per_cm": [1370, 1594, 1817, 2929, 3020], "bonded_neighbours_Å": {"N104": "H128 1.04, H137 1.12, Si68 1.78, Si91 1.78", "N134": "H140 1.05, Si86 1.74, Hf160 2.12", "H137": "N104 1.12", "Hf160": "N134 2.12, N144 2.44, N151 2.49, I163 2.74, I162 2.76, I164 2.90", "I161": "none"}, "bader_charges_e": {"N104": -1.89, "N134": -1.81, "H137": 0.5, "Hf160": 2.32, "I161": -0.73}, "gap_eV": {"r²SCAN+rVV10": 2.04, "HSE06-D3(BJ)": 2.73}, "dipole_e_Å": -1.52, "other_bonds_since_the_reactants": "N144–Hf160 and N151–Hf160 formed"}, {"state": "the surface after the step", "is": "a minimum", "lengths_Å": {"Hf160–N134": 2.04}, "stiff_vibrations_per_cm": [3486, 3498], "bonded_neighbours_Å": {"N104": "H128 1.01, Si91 1.68, Si68 1.68", "N134": "H140 1.02, Si86 1.72, Hf160 2.04", "Hf160": "N134 2.04, N144 2.42, N151 2.43, I162 2.80, I163 2.80, I164 3.00"}, "bader_charges_e": {"N104": -2.04, "N134": -1.74, "Hf160": 2.37}, "gap_eV": {"r²SCAN+rVV10": 2.98, "HSE06-D3(BJ)": 3.8}, "band_edges_from_the_vacuum_eV": {"r²SCAN+rVV10": {"highest_filled": -6.23, "lowest_empty": -3.25}, "HSE06-D3(BJ)": {"highest_filled": -6.69, "lowest_empty": -2.89}}, "dipole_e_Å": -0.89, "other_bonds_since_the_reactants": "N144–Hf160 and N151–Hf160 formed"}, {"state": "the leaving gas", "is": "a molecule of HI", "lengths_Å": {"H137–I161": 1.61}, "stiff_vibrations_per_cm": [2320], "bonded_neighbours_Å": {"H137": "I161 1.61", "I161": "H137 1.61"}, "bader_charges_e": {"H137": -0.06, "I161": 0.06}, "homo_lumo_gap_eV": {"r²SCAN+rVV10": 5.62, "HSE06-D3(BJ)": 6.2}}]}, "structures": {"about": "Positions in Å of the reacting groups and the atoms that hold them, with the vacuum along +z. The slab is periodic in its plane, so two bonded atoms may be printed a cell apart. The minima and saddles are r²SCAN+rVV10's.", "the path's start": "Si68 2.72 7.41 11.51; Si86 1.49 9.76 12.99; Si91 1.22 5.23 12.99; N104 2.32 6.51 12.89; H128 3.13 6.36 13.50; N134 1.89 8.76 14.44; H137 2.77 8.29 14.25; H140 2.11 9.45 15.16; N144 -2.28 8.77 14.41; N151 0.29 5.74 14.43; Hf160 1.05 7.15 16.08; I161 3.72 7.78 16.92; I162 1.82 4.61 17.17; I163 0.26 9.68 17.15; I164 -1.50 6.41 17.14", "saddle 1": "Si68 2.73 7.41 11.50; Si86 1.45 9.77 13.01; Si91 1.22 5.24 13.01; N104 2.36 6.50 12.88; H128 3.19 6.32 13.46; N134 1.68 8.63 14.38; H137 2.03 7.77 13.87; H140 2.47 8.97 14.97; N144 -2.22 8.75 14.39; N151 0.29 5.78 14.45; Hf160 0.72 7.49 16.05; I161 3.97 9.22 16.72; I162 2.24 5.75 17.46; I163 -0.02 9.87 17.19; I164 -1.66 6.36 17.06", "saddle 2": "Si68 2.72 7.44 11.50; Si86 1.43 9.76 13.07; Si91 1.15 5.20 13.01; N104 2.28 6.57 12.98; H128 3.13 6.30 13.50; N134 1.50 8.63 14.40; H137 1.89 7.43 13.66; H140 2.32 8.83 15.02; N144 -1.85 8.47 14.45; N151 0.18 5.59 14.43; Hf160 0.09 7.72 15.72; I161 4.13 9.71 16.52; I162 1.99 6.40 17.22; I163 -0.29 9.96 17.24; I164 -2.06 6.23 16.97", "the path's end": "Si68 2.72 7.44 11.50; Si86 1.43 9.76 13.08; Si91 1.14 5.19 13.01; N104 2.28 6.57 12.98; H128 3.14 6.29 13.50; N134 1.49 8.65 14.41; H137 1.89 7.39 13.64; H140 2.32 8.84 15.03; N144 -1.85 8.48 14.45; N151 0.19 5.59 14.43; Hf160 0.09 7.73 15.72; I161 4.14 9.72 16.53; I162 1.99 6.41 17.21; I163 -0.30 9.96 17.25; I164 -2.05 6.23 16.96"}, "notes_on_the_results": {"doubts": ["Off the path, the search met a minimum at -1.30 eV in r²SCAN+rVV10, in which bonds have already changed (N134–H137 parted). So there may be an easier way, and no value counts from it.", "This path's product lies 0.7 eV above the lowest that was found in r²SCAN+rVV10, so the rise to it is this path's alone, and the step's may be far lower."]}, "run_times": ["search for the step's paths with the learned potential PET-MAD and D3(BJ) (164 atoms): 11,353 s on 16 vCPUs (AMD EPYC).", "first guesses at the step's saddles with the learned potential PET-MAD and D3(BJ) (164 atoms): 807 s on 16 vCPUs (AMD EPYC).", "searches for saddles and their ends with a learned potential, and not DFT, 3 runs (164 atoms): 9 to 529 s each on one shared H100.", "relaxations with a learned potential, and not DFT, 2 runs (162 to 164 atoms): 11 to 24 s each on one shared H100.", "checks of the proposed structures with the learned potential PET-MAD and D3(BJ), 2 runs (164 atoms): 57 to 497 s each on 8 vCPUs (AMD EPYC).", "r²SCAN+rVV10 relaxation in our DFT code, with the learned potential PET-MAD choosing the steps, 10 runs (159 to 164 atoms): 34 to 207 s each on 16 vCPUs (AMD EPYC, Intel Xeon).", "r²SCAN+rVV10 single point in our DFT code, with a search for lower electronic states, 17 runs (159 to 164 atoms): 48 to 319 s each on 16 vCPUs (AMD EPYC, Intel Xeon).", "r²SCAN+rVV10 relaxation of a molecule in our DFT code, with the learned potential PET-MAD choosing the steps, 2 runs (2 to 5 atoms): 15 to 36 s each on 8 vCPUs (AMD EPYC, Intel Xeon).", "r²SCAN+rVV10 single point of a molecule in our DFT code, with a search for lower electronic states, 4 runs (2 to 5 atoms): 21 to 71 s each on 8 vCPUs (AMD EPYC, Intel Xeon).", "r²SCAN+rVV10 search for saddles and their ends in our DFT code, with the learned potential PET-MAD choosing the steps (164 atoms): 1,895 s on 16 vCPUs (AMD EPYC).", "search for the lowest product with the learned potential PET-MAD and D3(BJ) (164 atoms): 527 s on 16 vCPUs (AMD EPYC).", "rev-vdW-DF2 single point in our DFT code, with a search for lower electronic states, 2 runs (159 to 162 atoms): 31 to 77 s each on 16 vCPUs (AMD EPYC).", "RPBE single point in our DFT code, with a search for lower electronic states, 2 runs (159 to 162 atoms): 21 to 115 s each on 16 vCPUs (AMD EPYC, Intel Xeon).", "HSE06-D3(BJ) single point in our DFT code, with a search for lower electronic states, 2 runs (159 to 162 atoms): 18 to 20 s each on one H200.", "ωB97M-V single point in our DFT code, with a search for lower electronic states, 2 runs (159 to 162 atoms): 23 to 49 s each on one H200.", "rev-vdW-DF2 single point of a molecule in our DFT code, with a search for lower electronic states, 2 runs (2 to 5 atoms): 22 to 50 s each on 8 vCPUs (Intel Xeon).", "RPBE single point of a molecule in our DFT code, with a search for lower electronic states, 2 runs (2 to 5 atoms): 14 to 28 s each on 8 vCPUs (Intel Xeon).", "HSE06-D3(BJ) single point of a molecule in our DFT code, with a search for lower electronic states (5 atoms): 11 s on one H200.", "ωB97M-V single point of a molecule in our DFT code, with a search for lower electronic states (5 atoms): 16 s on one H200.", "HSE06-D3(BJ) single point of a molecule in our DFT code, with a search for lower electronic states (2 atoms): 39 s on 8 vCPUs (Intel Xeon).", "ωB97M-V single point of a molecule in our DFT code, with a search for lower electronic states (2 atoms): 82 s on 8 vCPUs (Intel Xeon).", "rev-vdW-DF2 single points on 6 structures in our DFT code, with a search for lower electronic states (164 atoms): 614 s on 16 vCPUs (Intel Xeon).", "RPBE single points on 6 structures in our DFT code, with a search for lower electronic states (164 atoms): 298 s on 16 vCPUs (AMD EPYC).", "HSE06-D3(BJ) single points on 6 structures in our DFT code, with a search for lower electronic states (164 atoms): 125 s on one H100.", "ωB97M-V single points on 6 structures in our DFT code, with a search for lower electronic states (164 atoms): 223 s on one H100.", "r²SCAN+rVV10 single points on 6 structures in our DFT code, with a search for lower electronic states (164 atoms): 1,585 s on 16 vCPUs (AMD EPYC).", "r²SCAN+rVV10 force constants by finite differences in our DFT code, 7 runs (159 to 164 atoms): 405 to 890 s each on 16 vCPUs (AMD EPYC).", "r²SCAN+rVV10 force constants by finite differences in our DFT code, 2 runs (2 to 5 atoms): 48 to 169 s each on 8 vCPUs (Intel Xeon)."]}